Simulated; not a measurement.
{"formula": "Y6CoIr", "space_group": "Pmc2_1", "property": "Bader charges", "method": {"name": "r²SCAN, with Bader's analysis of the density", "program": "our DFT code", "known_error": "In our tests on over 100 crystals, our DFT code's and VASP's mean charges of an element differed by 0.01 e in the median, and by about 0.3 e at most, in perchlorates, where our DFT code's match a calculation with all the electrons."}, "notes": ["Sites are numbered by element in the order of the structure's list, and are given only where an element's atoms differ by 0.05 e or more.", "A Bader charge is not an oxidation state: in a salt it's usually smaller, and in an alloy it also counts how the atoms share the space.", "Our own script averages the atoms' charges, and gives any maximum of the density on a bond between two like atoms of a non-metal or metalloid to those atoms.", "Electrons between the atoms, as in an electride, count as an atom's unless the density has a maximum there.", "The values leave out spin–orbit coupling.", "The remaining notes are on the crystal's structure and ground state.", "r²SCAN puts the magnetic metals Cr, Fe and Co too low in energy beside many of their compounds, so one that has been made can seem unstable, most of all where that element is among its competing phases.", "r²SCAN can give a metal moments that are too large, or that the real one lacks, and can choose the wrong order."], "values": {"mean_charges_e": {"Y": 0.99, "Co": -2.77, "Ir": -3.19}, "charges_of_unlike_sites_e": {"Y1": 0.96, "Y2": 1.14, "Y3": 0.9, "Y4": 1.03}, "mean_basin_volumes_Å3": {"Y": 23.1, "Co": 35.7, "Ir": 40.7}}, "structure": {"cell": {"a": 9.387, "b": 6.409, "c": 7.141}, "sites": [["Y", "2a", 0, 0.1162, 0], ["Y", "2b", 0.5, 0.3843, 0.0825], ["Y", "4c", 0.1819, 0.4274, 0.3704], ["Y", "4c", 0.3144, 0.0712, 0.7177], ["Co", "2a", 0, 0.2899, 0.6573], ["Ir", "2b", 0.5, 0.2086, 0.4293]], "relaxed_in": "r²SCAN", "starting_structure": "a guess, made by putting other elements into another crystal's structure, and relaxing or resizing it with learned potentials"}, "ground_state": {"method": "r²SCAN", "program": "our DFT code", "energy_above_hull_meV_per_atom": 18, "magnetic_order": "antiferromagnetic"}, "run_times": {"this_property": ["Our DFT code, r²SCAN single point with Bader charges (16 atoms, 240 k-points, spin-polarised): 5.0 min on 16 vCPUs (AMD EPYC)."]}}